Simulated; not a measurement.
{"formula": "C14H8Cu2N6O", "space_group": "C2/c", "property": "band gap", "method": {"name": "HSE06, without phonons or spin–orbit coupling, but for the values that name the coupling", "program": "dft", "known_error": "In our tests on 80 compounds of Cu or Ag, HSE06 missed the measured gap by 0.35 eV on average, and was usually too narrow."}, "notes": ["HSE06's band edges were sought on its k-mesh, at points where the ground state's bands lie at or near their edges, and where its own levels pointed to a narrower gap. So a place that symmetry doesn't fix is usually taken from those bands, and is only rough.", "Coordinates of k are in the reciprocal axes of the conventional cell."], "structure": {"cell": {"a": 9.617, "b": 15.542, "c": 9.269, "beta": 108.59}, "sites": [["Cu", "8f", 0.2116, 0.0508, 0.1653], ["C", "8f", 0.0065, 0.2029, 0.4224], ["C", "8f", 0.0482, 0.289, 0.4387], ["C", "8f", 0.0583, 0.3527, 0.1047], ["C", "8f", 0.1155, 0.2908, 0.7831], ["C", "8f", 0.2055, 0.004, 0.4858], ["C", "8f", 0.2043, 0.3282, 0.1619], ["C", "8f", 0.2361, 0.2408, 0.1701], ["O", "4e", 0, 0.7636, 0.25], ["N", "8f", 0.0754, 0.3713, 0.7713], ["N", "8f", 0.1337, 0.1781, 0.1306], ["N", "8f", 0.2067, 0.026, 0.3654], ["H", "8f", 0.0287, 0.4203, 0.0939], ["H", "8f", 0.0862, 0.1511, 0.4526], ["H", "8f", 0.163, 0.3066, 0.4843], ["H", "8f", 0.209, 0.1244, 0.8036]], "relaxed_in": "r²SCAN+rVV10", "starting_structure": "a measured one from the Crystallography Open Database"}, "values": {"band_gap_eV": 1.85, "gap_type": "indirect", "valence_top_at": "near k = (0.26, 0.05, −0.42)", "conduction_bottom_at": "zone-boundary point k = (0, 1, 0)", "least_direct_gap_eV": 1.96, "least_direct_gap_at": "near k = (0.32, 0.03, −0.39)", "band_gap_with_spin_orbit_eV": 1.84}, "ground_state": {"method": "r²SCAN+rVV10", "program": "dft", "energy_above_hull_meV_per_atom": 292, "band_gap_eV": 0.8, "magnetic_order": "none"}, "notes_on_the_results": {"notes": ["The gap with spin–orbit coupling is HSE06's, less the 0.01 eV that the coupling takes from the gap in r²SCAN on this structure.", "The remaining notes are on the crystal's structure and ground state.", "Its volume ends 5% smaller than in the measured structure from which it began. The calculation leaves out thermal and zero-point expansion."]}, "run_times": {"this_property": ["HSE06 single point with band energies (62 atoms, 3×3×3 k-mesh, bands at 8 k-points): 46 s on 32 vCPUs (AMD EPYC).", "r²SCAN single point, 2 runs (62 atoms): 11 s (18 k-points) and 20 s (4×4×4 k-mesh) on 16 vCPUs (AMD EPYC).", "r²SCAN single point with band energies, 3 runs (62 atoms, 32 k-points): from 18 s (bands at 27 k-points) to 33 s (bands at 78 k-points) on 16 vCPUs (AMD EPYC), summing to 74 s.", "r²SCAN+SOC single point with band energies (62 atoms, 3×3×3 k-mesh, with a search for the band edges over many further k-points): 33 s on 16 vCPUs (AMD EPYC).", "Together these used 61 vCPU-minutes.", "Of these, the runs added for a study of the band edges with spin–orbit coupling (methods run: r²SCAN, r²SCAN+SOC) used 37 vCPU-minutes.", "A calculation may also rest on runs that weren't added for it."]}}